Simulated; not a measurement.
{"series": "Binding of H₂PO₄⁻, to give La(III) with n × phosphate, at a net charge of +3 − n", "what_changes": "the number of ligands, n", "about": "These values are gathered from the members' own records, and the series may have further members that aren't given here. A pair of members is compared in the methods that have both. The methods disagree on it if two put it in opposite orders, each by more than any stated margin, and it's otherwise too close to tell if one is within that margin. Signs are counted likewise. A percentage is null where the mean size is within the margin. Agreement between methods doesn't show that they're right.", "quantities": [{"quantity": "log₁₀ K of binding, with 12 outer waters", "methods_and_checks": ["Single points in def2-TZVPD and SMD water, with any CCSD(T) in a local approximation (DLPNO) and near its basis limit, on B3LYP-D4's structures and vibrations of the lowest forms that a learned potential proposed, at 25 °C. Any CCSD(T) has ωB97M-V's outer waters. All methods share their arrangements, which scatter by about 6 kJ/mol a solute, so small differences between members may be chance. Against 553 binding constants that were measured, or follow from measured constants, ωB97M-V's values with 12 outer waters were 2.5 powers of ten off on average (50% of their mean size), with a mean error of +1.8. The other methods' average misses were: PBE0-D3(BJ) 3.3, r²SCAN-D4 2.9, CCSD(T) 2.5 (on 131). Between like-charged cases that differ only in the ion or the ligand, the 2741 changes were off by 67% of their measured mean size, and 92% of the 1754 of a power of ten or more had the right sign. Within one oxidation state, the 2708 changes were off by 67% of their measured mean size, and 92% of the 1736 of a power of ten or more had the right sign. The check of ωB97M-V, whose marks were 2 powers of ten, 50% and 85%, was missed."], "members": [{"member": "n = 1", "note": "[La(H₂O)₉]³⁺ + H₂PO₄⁻ ⇌ [La(H₂PO₄)(H₂O)₈]²⁺ + H₂O.", "ωB97M-V": 1.4, "PBE0-D3(BJ)": 2.4, "r²SCAN-D4": 1.2}, {"member": "n = 2", "note": "[La(H₂PO₄)(H₂O)₈]²⁺ + H₂PO₄⁻ ⇌ [La(H₂PO₄)₂(H₂O)₆]⁺ + 2 H₂O.", "ωB97M-V": 2.4, "PBE0-D3(BJ)": 4.9, "r²SCAN-D4": 2.2}], "agreement": {"margin": 0.5, "all methods": {"on_each_member's_sign": {"agree": 2, "disagree": 0}, "on_each_pair's_order": {"agree": 1, "disagree": 0}}, "PBE0-D3(BJ) against ωB97M-V": {"on_each_member's_sign": {"agree": 2, "disagree": 0}, "on_each_pair's_order": {"agree": 1, "disagree": 0}, "mean_difference": 1.75, "mean_absolute_difference_as_percent_of_the_mean_size": 92.1, "mean_absolute_difference_in_changes_between_members_as_percent_of_their_mean_size": 150.0}, "r²SCAN-D4 against ωB97M-V": {"on_each_member's_sign": {"agree": 2, "disagree": 0}, "on_each_pair's_order": {"agree": 1, "disagree": 0}, "mean_difference": -0.2, "mean_absolute_difference_as_percent_of_the_mean_size": 10.5, "mean_absolute_difference_in_changes_between_members_as_percent_of_their_mean_size": 0.0}}}, {"quantity": "log₁₀ K of binding, with no outer waters", "methods_and_checks": ["Single points in def2-TZVPD and SMD water, with any CCSD(T) in a local approximation (DLPNO) and near its basis limit, on B3LYP-D4's structures and vibrations of the lowest forms that a learned potential proposed, at 25 °C. Each species' form was chosen by ωB97M-V, allowing for outer waters, and so needn't be its lowest without them, or in another method. Against 553 binding constants that were measured, or follow from measured constants, ωB97M-V's values with no outer waters were 9.3 powers of ten off on average (185% of their mean size), with a mean error of +9.3. The other methods' average misses were: PBE0-D3(BJ) 10.0, r²SCAN-D4 10.1, LC-ωPBE-D3(BJ) 10.4, CCSD(T) 9.1 (on 188). Between like-charged cases that differ only in the ion or the ligand, the 2741 changes were off by 121% of their measured mean size, and 93% of the 1754 of a power of ten or more had the right sign. Within one oxidation state, the 2708 changes were off by 120% of their measured mean size, and 93% of the 1736 of a power of ten or more had the right sign. The check of ωB97M-V, whose marks were 2 powers of ten, 50% and 85%, was missed."], "members": [{"member": "n = 1", "note": "[La(H₂O)₉]³⁺ + H₂PO₄⁻ ⇌ [La(H₂PO₄)(H₂O)₈]²⁺ + H₂O.", "ωB97M-V": 4.1, "PBE0-D3(BJ)": 4.6, "r²SCAN-D4": 4.5, "LC-ωPBE-D3(BJ)": 4.1}, {"member": "n = 2", "note": "[La(H₂PO₄)(H₂O)₈]²⁺ + H₂PO₄⁻ ⇌ [La(H₂PO₄)₂(H₂O)₇]⁺ + H₂O.", "ωB97M-V": 5.5, "PBE0-D3(BJ)": 6.2, "r²SCAN-D4": 6.3, "LC-ωPBE-D3(BJ)": 5.7}], "agreement": {"margin": 0.5, "all methods": {"on_each_member's_sign": {"agree": 2, "disagree": 0}, "on_each_pair's_order": {"agree": 1, "disagree": 0}}, "PBE0-D3(BJ) against ωB97M-V": {"on_each_member's_sign": {"agree": 2, "disagree": 0}, "on_each_pair's_order": {"agree": 1, "disagree": 0}, "mean_difference": 0.6, "mean_absolute_difference_as_percent_of_the_mean_size": 12.5, "mean_absolute_difference_in_changes_between_members_as_percent_of_their_mean_size": 14.3}, "r²SCAN-D4 against ωB97M-V": {"on_each_member's_sign": {"agree": 2, "disagree": 0}, "on_each_pair's_order": {"agree": 1, "disagree": 0}, "mean_difference": 0.6, "mean_absolute_difference_as_percent_of_the_mean_size": 12.5, "mean_absolute_difference_in_changes_between_members_as_percent_of_their_mean_size": 28.6}, "LC-ωPBE-D3(BJ) against ωB97M-V": {"on_each_member's_sign": {"agree": 2, "disagree": 0}, "on_each_pair's_order": {"agree": 1, "disagree": 0}, "mean_difference": 0.1, "mean_absolute_difference_as_percent_of_the_mean_size": 2.1, "mean_absolute_difference_in_changes_between_members_as_percent_of_their_mean_size": 14.3}}}, {"quantity": "the product's shortest bond from the centre to that ligand, in Å", "methods_and_checks": ["B3LYP-D4 in C-PCM water, with no outer waters. Each species' form was chosen by ωB97M-V, allowing for outer waters, and so needn't be its lowest without them, or in another method."], "members": [{"member": "n = 1", "note": "In [La(H₂PO₄)(H₂O)₈]²⁺.", "B3LYP-D4": 2.538}, {"member": "n = 2", "note": "In [La(H₂PO₄)₂(H₂O)₇]⁺.", "B3LYP-D4": 2.541}]}]}